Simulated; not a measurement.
{"subject": "Diffusion of C along the coincidence interface of Cu(111) with Ta-terminated rock-salt TaN(111)", "series": ["Solutes and the host's own atoms diffusing along the coincidence interface of Cu(111) with Ta-terminated rock-salt TaN(111), in which the moving element changes", "Diffusion of C along interfaces of Cu (fcc), in which the liner or cap changes"], "method": "Plane-wave PAW r²SCAN, at a cutoff of 510 eV, with no spin–orbit coupling, zero-point energy, tunnelling or entropy. The periodic cell has 154 sites and one defect, 9.1 Å from its images. Its size is fixed, as are the atoms at its second interface, 14.6 Å away through the Cu and 10.2 Å on the other side. The perfect crystal's cell has 108 sites, and meshes that are about as dense. A learned potential proposed the defect's forms and the hops between them, some of several atoms at once, from 4.5 Å into the Cu, where heights are negative, to 1.0 Å beyond the interface. The guest wasn't tried on the sites of the TaN or inside that, where it may lie lower. An optimiser of ours then relaxed on r²SCAN's forces the forms that might be lowest, and the forms and saddles of the lowest routes, aiming at 0.03 eV/Å, on 6 k-points and with a Gaussian smearing of 0.25 eV. Those runs had no spin. Hops in which atoms pass from site to site in a ring round the cell were left out. Each relaxed hop was traced from end to end, in steps that move no atom by more than about 1 Å, so a short one may have no points but its ends and its top. No frequencies were calculated. Each energy is a single point on 33 k-points, with a search for lower electronic states, extrapolated from a smearing of 0.15 eV. There the program solves a few k-points and interpolates to the rest, and the search's trials take a coarser mesh. The other methods are such single points on r²SCAN's deciding structures, on 33 k-points, scaled to their own volume of Cu: PBEsol (480 eV, lengths × 0.9964) and RPBE (480 eV, lengths × 1.0269). Lengths, charges and moments are r²SCAN's. A route is a chain of hops that carries C on without end, at least partly along the named direction, and its migration barrier is its highest point over that defect's lowest form. Each activation energy counts from the lowest state in its own cell, so where the interface binds the mover it can have a higher one than the crystal and still carry more. An activation energy adds the cost of forming that defect from the lowest state of C in the same cell, with the host's atoms taken from or given to the perfect crystal. C was made to travel only as an interstitial.", "known_errors": "In random cases without a gap, a second search, twice as hard and on another potential, changed the easiest direction's value by 0.03 eV on average (2% of the mean value), and by over 0.1 eV in 4 of 32, and the other direction's by 0.02 eV on average (1% of the mean value), and by over 0.1 eV in 3 of 32. In tests, mostly of metals' grain boundaries, a new search in a cell of about twice the area changed the easiest direction's value by 0.15 eV on average (8% of the mean value), and by over 0.1 eV in 7 of 12, and the other direction's by 0.13 eV on average (6% of the mean value), and by over 0.1 eV in 3 of 11. One ordered boundary or interface at 0 K isn't a real one, which is more disordered and has many routes.", "lab_check": "This sort missed its lab check, of activation energies along wires' interfaces. Differences between liners or caps were off by 0.39 eV, or 128% of their measured size. Real liners and caps are often amorphous, and ours are crystals.", "clean_interface": {"method": "r²SCAN", "surface_cells_of_wire_and_partner": [13, 9], "angle_between_their_shortest_lattice_vectors_deg": 13.9, "wire_strain_percent": 0, "partner_principal_strains_percent": [-2.3, -2.3], "wire_thickness_A": 14.6, "partner_thickness_A": 10.1, "wire_atoms_in_a_full_layer": 13, "wire_atoms_added_at_the_interface": 0, "wires_outer_layers": [{"atoms": 13, "spacing_from_the_partners_first_layer_A": 2.23}], "pairs_across_the_interface": {"Cu-N": {"shortest_A": 3.46}, "Cu-Ta": {"shortest_A": 2.46, "within_3.62_A": {"pairs_per_nm2": 52.8, "mean_A": 2.85}}}, "work_of_separation_J_m2": 4.08, "work_of_parting_one_layer_within_the_wire_J_m2": 2.9, "partner": "Every layer of it has distorted, by 0.15 to 0.3 Å.", "found_by": "learned potentials' searches over translations and the number of the wire's atoms, with the lowest forms relaxed in r²SCAN. The orientation and termination were chosen, and the interface was kept sharp."}, "doubts": ["Some of these results are doubtful; see the notes after them."], "in_the_perfect_crystal": [{"defect": "C on a site", "searched": {"PET-MAD": {"starts": 5, "forms": 1}, "r²SCAN": {"forms": 1}}, "forms": [{"form": "A", "C": {"neighbours_A": {"Cu": [1.89, 1.89, 1.89, 1.89, 2.04]}, "next_atom_beyond_those_A": 2.96, "Voronoi_volume_A3": 9.7, "from_the_nearest_Cu_site_A": 1.55, "Bader_charge_e": -0.89}, "over_the_lowest_form_eV": {"r²SCAN": 0.0}}], "lowest_form_over_the_lowest_state_of_C_here_eV": {"r²SCAN": 1.0, "PBEsol": 1.09, "RPBE": 0.93}}, {"defect": "C as an interstitial", "searched": {"PET-MAD": {"starts": 19, "forms": 1, "paths": 3}, "r²SCAN": {"forms": 1, "paths": 1}}, "forms": [{"form": "A", "C": {"neighbours_A": {"Cu": [1.9, 1.91, 1.91, 1.91, 1.91, 1.91]}, "next_atom_beyond_those_A": 3.13, "Voronoi_volume_A3": 6.9, "Bader_charge_e": -1.01}, "over_the_lowest_form_eV": {"r²SCAN": 0.0}}], "lowest_form_over_the_lowest_state_of_C_here_eV": {"r²SCAN": 0.0, "PBEsol": 0.0, "RPBE": 0.0}, "main_hops": [{"hop": 1, "between_forms": ["A", "A"], "atoms_that_move_A": [["C", 2.53]], "C_at_the_top": {"neighbours_A": {"Cu": [1.78, 1.78, 2.07, 2.07, 2.08, 2.08]}, "next_atom_beyond_those_A": 2.88, "Voronoi_volume_A3": 7.6, "Bader_charge_e": -0.94}, "top_over_its_two_ends_eV": {"r²SCAN": [1.16, 1.16]}, "top_over_the_lowest_form_eV": {"r²SCAN": 1.16}}], "lowest_route_in_any_direction": {"hops_in_a_repeat": 1, "repeat_A": 2.53, "highest_hop": 1, "migration_barrier_eV": {"r²SCAN": 1.16, "PBEsol": 1.2, "RPBE": 1.06}}}], "at_the_interface": [{"defect": "C on a site", "searched": {"PET-MAD": {"starts": 42, "forms": 26}, "r²SCAN": {"forms": 1}}, "forms": [{"form": "A", "C": {"height_A": -0.28, "neighbours_A": {"Cu": [1.93, 2.02], "Ta": [2.04, 2.17, 2.2]}, "next_atom_beyond_those_A": 2.64, "Voronoi_volume_A3": 10.6, "from_the_nearest_Cu_site_A": 1.13, "Bader_charge_e": -1.43}, "over_the_lowest_form_eV": {"r²SCAN": 0.0}}]}, {"defect": "C as an interstitial", "searched": {"PET-MAD": {"starts": 215, "forms": 52, "paths": 123}, "r²SCAN": {"forms": 11, "paths": 9, "further_tops_looked_at": 5}}, "forms": [{"form": "A", "C": {"height_A": -0.2, "neighbours_A": {"Cu": [1.93, 1.98, 2.02], "Ta": [2.09, 2.15, 2.17]}, "next_atom_beyond_those_A": 2.67, "Voronoi_volume_A3": 9.0, "Bader_charge_e": -1.45}, "atoms_between_sites": ["C", "Cu"], "over_the_lowest_form_eV": {"r²SCAN": 0.0}}, {"form": "B", "C": {"height_A": -0.12, "neighbours_A": {"Cu": [1.94, 1.99, 2.01], "Ta": [2.13, 2.16, 2.16]}, "next_atom_beyond_those_A": 2.91, "Voronoi_volume_A3": 9.4, "Bader_charge_e": -1.54}, "over_the_lowest_form_eV": {"r²SCAN": 0.03}}, {"form": "C", "C": {"height_A": 0.02, "neighbours_A": {"Cu": [1.92, 1.93, 1.99], "Ta": [2.1, 2.1, 2.14]}, "next_atom_beyond_those_A": 2.73, "Voronoi_volume_A3": 8.4, "Bader_charge_e": -1.54}, "over_the_lowest_form_eV": {"r²SCAN": 0.04}}, {"form": "D", "C": {"height_A": -0.12, "neighbours_A": {"Cu": [1.93, 1.99, 2.0], "Ta": [2.11, 2.17, 2.19]}, "next_atom_beyond_those_A": 3.0, "Voronoi_volume_A3": 9.3, "Bader_charge_e": -1.54}, "over_the_lowest_form_eV": {"r²SCAN": 0.2}}, {"form": "E", "C": {"height_A": -0.03, "neighbours_A": {"Cu": [1.91, 1.91, 2.0], "Ta": [2.08, 2.11, 2.16]}, "next_atom_beyond_those_A": 2.64, "Voronoi_volume_A3": 8.3, "Bader_charge_e": -1.52}, "over_the_lowest_form_eV": {"r²SCAN": 0.34}}, {"form": "F", "C": {"height_A": -0.06, "neighbours_A": {"Cu": [1.88, 1.9, 1.97], "Ta": [2.08, 2.11, 2.24]}, "next_atom_beyond_those_A": 2.93, "Voronoi_volume_A3": 8.4, "Bader_charge_e": -1.61}, "over_the_lowest_form_eV": {"r²SCAN": 0.35}}], "lowest_form_over_the_lowest_state_of_C_here_eV": {"r²SCAN": 0.0, "PBEsol": 0.0, "RPBE": 0.0}, "main_hops": [{"hop": 1, "between_forms": ["A", "D"], "atoms_that_move_A": [["C", 1.62]], "C_at_the_top": {"height_A": -0.22, "neighbours_A": {"Cu": [1.88, 1.91, 2.14], "Ta": [2.04, 2.06]}, "next_atom_beyond_those_A": 2.61, "Voronoi_volume_A3": 9.3, "Bader_charge_e": -1.46}, "top_over_its_two_ends_eV": {"r²SCAN": [0.59, 0.4]}, "top_over_the_lowest_form_eV": {"r²SCAN": 0.59}}, {"hop": 2, "between_forms": ["B", "E"], "atoms_that_move_A": [["C", 2.0]], "C_at_the_top": {"height_A": -0.21, "neighbours_A": {"Cu": [1.87, 1.97, 2.02], "Ta": [2.03, 2.08]}, "next_atom_beyond_those_A": 2.72, "Voronoi_volume_A3": 9.3, "Bader_charge_e": -1.41}, "top_over_its_two_ends_eV": {"r²SCAN": [0.67, 0.36]}, "top_over_the_lowest_form_eV": {"r²SCAN": 0.7}}, {"hop": 3, "between_forms": ["A", "F"], "atoms_that_move_A": [["C", 1.98]], "C_at_the_top": {"height_A": -0.16, "neighbours_A": {"Cu": [1.88, 1.96, 2.04], "Ta": [2.03, 2.08]}, "next_atom_beyond_those_A": 2.71, "Voronoi_volume_A3": 9.3, "Bader_charge_e": -1.48}, "top_over_its_two_ends_eV": {"r²SCAN": [0.7, 0.35]}, "top_over_the_lowest_form_eV": {"r²SCAN": 0.7}}, {"hop": 4, "between_forms": ["E", "F"], "atoms_that_move_A": [["C", 4.41]], "C_at_the_top": {"height_A": -0.09, "neighbours_A": {"Cu": [1.86, 1.95], "Ta": [2.08, 2.12, 2.13]}, "next_atom_beyond_those_A": 2.47, "Voronoi_volume_A3": 9.0, "Bader_charge_e": -1.47}, "top_over_its_two_ends_eV": {"r²SCAN": [0.83, 0.82]}, "top_over_the_lowest_form_eV": {"r²SCAN": 1.17}}], "lowest_route_along_[-101]": {"hops_in_a_repeat": 6, "repeat_A": {"[-101]": 6.32, "[1-21]": 6.57}, "highest_hop": 4, "migration_barrier_eV": {"r²SCAN": 1.17, "PBEsol": 1.2, "RPBE": 1.07}}, "lowest_route_along_[1-21]": {"hops_in_a_repeat": 6, "repeat_A": {"[-101]": 6.32, "[1-21]": 6.57}, "highest_hop": 4, "migration_barrier_eV": {"r²SCAN": 1.17, "PBEsol": 1.2, "RPBE": 1.07}}}], "result": {"in the perfect crystal": {"carried_in_r²SCAN_by": "C as an interstitial", "activation_energy_eV": {"r²SCAN": 1.16, "PBEsol": 1.2, "RPBE": 1.06}}, "along [-101]": {"carried_in_r²SCAN_by": "C as an interstitial", "activation_energy_eV": {"r²SCAN": 1.17, "PBEsol": 1.2, "RPBE": 1.07}}, "along [1-21]": {"carried_in_r²SCAN_by": "C as an interstitial", "activation_energy_eV": {"r²SCAN": 1.17, "PBEsol": 1.2, "RPBE": 1.07}}, "segregation_energy_eV_negative_if_bound": {"r²SCAN": -2.07, "PBEsol": -2.0, "RPBE": -2.05}, "easiest_top_over_the_lowest_state_in_the_perfect_crystal_eV": {"r²SCAN": -0.9, "PBEsol": -0.79, "RPBE": -0.98}, "easiest_direction_less_the_perfect_crystal_eV": {"r²SCAN": 0.01, "PBEsol": 0.01, "RPBE": 0.01}, "agreement": "In r²SCAN, PBEsol and RPBE the difference is within 0.05 eV of zero.", "with_the_segregation_energy_counted": {"about": "That difference plus the segregation energy is the change in the activation energy of the flux of C, while it's dilute and in equilibrium with the perfect crystal. A strongly bound one soon fills its sites, and then gains less.", "easiest_direction_less_the_perfect_crystal_eV": {"r²SCAN": -2.06, "PBEsol": -1.99, "RPBE": -2.04}, "agreement": "The methods agree on the sign. In r²SCAN, PBEsol and RPBE that flux has a lower activation energy along the interface. They span 0.07 eV, or 3% of the largest."}, "log10_rates": {"about": "The common logarithm of (kT/h) exp(−E/kT), per second, with that activation energy as E. The prefactor is assumed, and entropies and correlation are left out, so it may be off by a few powers of ten.", "at_100_C": {"easiest direction": {"r²SCAN": -2.9, "PBEsol": -3.3, "RPBE": -1.6, "spread": 1.7}, "perfect crystal": {"r²SCAN": -2.8, "PBEsol": -3.3, "RPBE": -1.4, "spread": 1.9}}, "at_400_C": {"easiest direction": {"r²SCAN": 4.4, "PBEsol": 4.2, "RPBE": 5.1, "spread": 0.9}, "perfect crystal": {"r²SCAN": 4.5, "PBEsol": 4.2, "RPBE": 5.2, "spread": 1.0}}}}, "structures": {"of": "C as an interstitial, at the interface, relaxed in r²SCAN", "cell_A": [[8.849, 2.1896, 0.0], [-6.3207, 6.5687, 0.0], [-0.1344, -0.0832, 24.7872]], "interface_at_z_A": 12.39, "symbols": "Cu Cu Cu Cu Cu Cu Cu Cu Cu Cu Cu Cu Cu N N N N N N N N N Ta Ta Ta Ta Ta Ta Ta Ta Ta Cu Cu Cu Cu Cu Cu Cu Cu Cu Cu Cu Cu Cu Cu Cu Cu Cu Cu Cu Cu Cu Cu Cu Cu Cu Cu Cu Cu Cu Cu Cu Cu Cu Cu Cu Cu Cu Cu Cu Cu Cu Cu Cu Cu Cu Cu Cu Cu Cu Cu Cu Cu Cu Cu Cu Cu Cu Cu Cu Cu Cu Cu Cu Cu Cu Cu Cu Cu Cu Cu Cu Cu Cu Cu Cu Cu Cu Ta Ta Ta Ta Ta Ta Ta Ta Ta N N N N N N N N N Ta Ta Ta Ta Ta Ta Ta Ta Ta N N N N N N N N N Ta Ta Ta Ta Ta Ta Ta Ta Ta Cu C", "lowest_form_A": [[4.38, 4.78, 23.57], [2.89, 6.74, 23.49], [7.64, 2.16, 23.6], [-2.06, 2.26, 23.97], [-2.96, 4.54, 23.6], [-4.52, 6.47, 23.51], [0.35, 1.83, 23.63], [-0.54, 4.13, 23.61], [-1.99, 6.76, 23.5], [2.82, 2.22, 23.49], [1.88, 4.42, 23.47], [0.39, 6.46, 23.47], [5.23, 2.51, 23.59], [-0.88, 3.37, 20.16], [1.24, 1.23, 20.11], [2.07, 4.06, 20.03], [-2.95, 5.53, 20.11], [4.24, 1.92, 20.13], [5.17, 4.88, 20.0], [-0.07, 6.26, 20.04], [7.22, 2.77, 20.0], [3.07, 7.16, 19.97], [-2.13, 2.14, 21.49], [-6.3, 6.53, 21.37], [0.86, 2.97, 21.39], [-4.25, 4.32, 21.37], [2.96, 0.72, 21.28], [3.8, 3.66, 21.33], [-1.24, 5.13, 21.38], [5.99, 1.46, 21.35], [1.73, 5.86, 21.24], [5.55, 3.83, 1.0], [4.35, 6.1, 0.86], [3.03, 8.22, 0.8], [-0.72, 1.57, 1.04], [-1.95, 3.84, 1.02], [-3.22, 6.03, 0.87], [1.83, 1.59, 0.89], [0.63, 3.74, 0.92], [-0.72, 5.94, 0.8], [4.3, 1.62, 0.87], [3.12, 3.82, 0.81], [1.81, 5.99, 0.79], [0.43, 8.15, 0.87], [6.81, 3.08, 2.98], [5.55, 5.3, 2.97], [-4.56, 5.31, 2.91], [0.54, 0.9, 2.99], [-0.73, 3.1, 3.0], [-2.02, 5.32, 2.97], [3.04, 0.91, 2.98], [1.8, 3.09, 2.97], [0.52, 5.29, 2.9], [-0.77, 7.46, 2.93], [4.28, 3.08, 2.97], [3.04, 5.29, 2.88], [1.77, 7.48, 2.87], [-3.32, 4.59, 4.98], [-4.58, 6.77, 5.04], [0.49, 2.38, 5.04], [-0.77, 4.59, 5.0], [-2.05, 6.77, 5.04], [3.01, 2.38, 5.08], [1.75, 4.58, 4.99], [0.49, 6.76, 4.97], [5.52, 2.36, 5.02], [4.25, 4.57, 4.99], [2.99, 6.77, 4.94], [8.06, 2.38, 4.99], [-2.06, 2.38, 5.0], [-2.08, 3.87, 6.99], [-3.35, 6.06, 7.07], [1.71, 1.66, 7.16], [0.47, 3.87, 7.06], [-0.78, 6.07, 7.04], [4.24, 1.66, 7.16], [2.96, 3.87, 7.12], [1.72, 6.07, 7.06], [0.44, 8.22, 7.06], [5.47, 3.84, 7.02], [4.2, 6.07, 6.98], [-5.91, 6.06, 7.04], [-0.82, 1.65, 7.04], [-0.83, 3.11, 9.0], [-2.02, 5.36, 9.01], [2.97, 0.93, 9.25], [1.65, 3.12, 9.25], [0.48, 5.34, 9.12], [-0.82, 7.54, 9.23], [4.16, 3.18, 9.2], [2.92, 5.37, 9.17], [1.66, 7.52, 9.2], [6.69, 3.12, 9.06], [5.41, 5.37, 8.94], [-4.71, 5.37, 9.04], [0.37, 0.91, 9.17], [-2.26, 2.46, 10.87], [-2.0, 6.84, 11.33], [2.84, 2.41, 11.4], [1.69, 4.54, 11.36], [0.43, 6.68, 11.37], [5.27, 2.6, 11.31], [4.14, 4.82, 11.24], [2.9, 6.94, 11.37], [7.69, 2.4, 11.29], [-0.73, 4.49, 11.04], [-3.38, 4.77, 10.84], [-4.61, 6.79, 11.3], [3.11, 0.84, 13.58], [-1.1, 5.23, 13.55], [6.01, 1.5, 13.53], [1.07, 3.04, 13.56], [1.87, 5.92, 13.64], [0.22, 0.15, 13.48], [3.95, 3.7, 13.57], [-3.97, 4.52, 13.37], [-1.88, 2.31, 13.39], [-1.58, 6.89, 14.96], [0.46, 4.62, 14.94], [1.47, 7.75, 14.68], [2.64, 2.46, 14.96], [3.68, 5.53, 14.73], [-4.46, 6.13, 14.82], [5.73, 3.31, 14.71], [-2.39, 3.95, 14.86], [-0.29, 1.81, 14.82], [-2.92, 5.56, 16.26], [-0.83, 3.37, 16.27], [0.24, 6.48, 16.0], [1.25, 1.16, 16.2], [2.32, 4.31, 16.01], [3.04, 7.14, 16.15], [4.46, 2.17, 16.17], [5.17, 4.87, 16.16], [7.29, 2.74, 16.16], [-1.07, 5.27, 17.28], [1.06, 3.03, 17.27], [1.74, 5.85, 17.51], [3.11, 0.87, 17.22], [3.74, 3.76, 17.51], [-4.24, 4.32, 17.57], [-0.29, 7.96, 17.48], [-2.11, 2.13, 17.63], [-0.01, -0.04, 17.64], [-2.37, 3.99, 18.7], [-0.28, 1.84, 18.72], [0.36, 4.53, 18.71], [-4.46, 6.21, 18.68], [2.54, 2.34, 18.72], [3.38, 5.33, 18.9], [-1.75, 6.79, 18.72], [5.42, 3.08, 18.71], [1.25, 7.53, 18.89], [0.25, 2.21, 11.26], [-2.25, 3.99, 12.2]], "top_of_the_easiest_route_A": [[4.38, 4.78, 23.57], [2.89, 6.74, 23.49], [7.64, 2.16, 23.6], [-2.06, 2.26, 23.97], [-2.96, 4.54, 23.6], [-4.52, 6.47, 23.51], [0.35, 1.83, 23.63], [-0.54, 4.13, 23.61], [-1.99, 6.76, 23.5], [2.82, 2.22, 23.49], [1.88, 4.42, 23.47], [0.39, 6.46, 23.47], [5.23, 2.51, 23.59], [-0.88, 3.37, 20.16], [1.24, 1.23, 20.11], [2.07, 4.06, 20.03], [-2.95, 5.53, 20.11], [4.24, 1.92, 20.13], [5.17, 4.88, 20.0], [-0.07, 6.26, 20.04], [7.22, 2.77, 20.0], [3.07, 7.16, 19.97], [-2.13, 2.14, 21.49], [-6.3, 6.53, 21.37], [0.86, 2.97, 21.39], [-4.25, 4.32, 21.37], [2.96, 0.72, 21.28], [3.8, 3.66, 21.33], [-1.24, 5.13, 21.38], [5.99, 1.46, 21.35], [1.73, 5.86, 21.24], [5.71, 3.84, 1.02], [4.52, 6.12, 0.85], [3.17, 8.24, 0.81], [-0.57, 1.6, 1.02], [-1.78, 3.87, 1.01], [-3.07, 6.06, 0.86], [1.98, 1.6, 0.86], [0.78, 3.76, 0.88], [-0.57, 5.98, 0.83], [4.47, 1.64, 0.88], [3.28, 3.83, 0.78], [1.96, 6.01, 0.8], [0.61, 8.17, 0.92], [7.08, 3.12, 3.0], [5.82, 5.34, 2.98], [-4.29, 5.34, 2.91], [0.8, 0.94, 2.95], [-0.47, 3.15, 2.98], [-1.75, 5.35, 2.98], [3.31, 0.94, 2.95], [2.07, 3.13, 2.91], [0.78, 5.32, 2.9], [-0.51, 7.49, 2.97], [4.55, 3.12, 2.97], [3.31, 5.32, 2.86], [2.04, 7.5, 2.9], [-2.95, 4.63, 5.01], [-4.2, 6.8, 4.98], [0.86, 2.44, 4.97], [-0.42, 4.64, 5.03], [-1.68, 6.82, 5.04], [3.38, 2.44, 4.99], [2.12, 4.62, 4.96], [0.85, 6.81, 5.01], [5.91, 2.44, 5.02], [4.63, 4.62, 4.99], [3.37, 6.79, 4.96], [8.44, 2.42, 4.99], [-1.69, 2.45, 5.01], [-1.62, 3.94, 7.1], [-2.87, 6.11, 7.07], [2.2, 1.74, 6.98], [0.94, 3.95, 7.04], [-0.34, 6.13, 7.14], [4.74, 1.76, 7.05], [3.45, 3.93, 7.04], [2.18, 6.1, 7.05], [0.92, 8.31, 7.06], [5.96, 3.94, 7.06], [4.7, 6.09, 7.05], [-5.4, 6.08, 7.0], [-0.36, 1.76, 7.0], [-0.23, 3.27, 9.06], [-1.53, 5.41, 9.23], [3.58, 1.06, 9.01], [2.3, 3.22, 9.07], [1.01, 5.44, 9.2], [-0.28, 7.65, 9.21], [4.78, 3.26, 9.18], [3.51, 5.39, 9.16], [2.22, 7.6, 9.08], [7.28, 3.28, 9.05], [6.04, 5.42, 9.18], [-4.09, 5.34, 9.06], [0.98, 1.04, 8.92], [-1.29, 2.68, 11.16], [-1.49, 6.85, 11.32], [3.66, 2.43, 11.26], [2.38, 4.6, 11.3], [0.96, 7.08, 11.33], [6.16, 2.74, 11.29], [4.86, 4.78, 11.35], [3.38, 6.84, 11.19], [8.6, 2.64, 10.96], [-0.04, 4.75, 11.35], [-2.76, 4.7, 11.32], [-3.98, 6.94, 10.83], [2.92, 0.73, 13.48], [-1.3, 5.18, 13.56], [5.82, 1.44, 13.51], [0.85, 3.0, 13.47], [1.65, 5.85, 13.56], [0.0, 0.02, 13.44], [3.74, 3.68, 13.53], [-4.21, 4.42, 13.6], [-2.18, 2.27, 13.48], [-1.7, 6.86, 14.95], [0.31, 4.59, 14.82], [1.25, 7.69, 14.76], [2.5, 2.46, 14.91], [3.45, 5.38, 14.88], [-4.65, 6.14, 14.94], [5.5, 3.2, 14.74], [-2.52, 3.93, 14.88], [-0.45, 1.75, 14.71], [-2.98, 5.6, 16.28], [-0.92, 3.32, 16.21], [0.19, 6.36, 16.09], [1.09, 1.24, 16.16], [2.04, 4.34, 16.07], [2.84, 7.05, 16.17], [4.35, 2.08, 16.2], [5.19, 4.81, 16.19], [7.19, 2.78, 16.17], [-1.17, 5.21, 17.31], [0.96, 3.0, 17.35], [1.69, 5.84, 17.63], [2.94, 0.87, 17.22], [3.68, 3.76, 17.4], [-4.28, 4.32, 17.49], [-0.33, 7.96, 17.48], [-2.13, 2.15, 17.69], [-0.02, -0.05, 17.58], [-2.43, 3.99, 18.72], [-0.31, 1.8, 18.72], [0.32, 4.53, 18.73], [-4.48, 6.18, 18.68], [2.58, 2.36, 18.72], [3.38, 5.31, 18.86], [-1.79, 6.81, 18.69], [5.34, 3.1, 18.69], [1.25, 7.54, 18.92], [1.15, 2.47, 11.02], [4.24, 8.2, 12.31]]}, "notes_on_the_results": {"doubts": ["For C as an interstitial, at the interface: in this narrow cell it can travel through its periodic image, by a closed row of displaced atoms or by leaving a part of itself behind, which is no lone defect's route. Such forms, and the hops whose proposed paths do so, were set aside. ", "For C as an interstitial, at the interface: at its highest point in either direction the two sides have sheared by 0.6 Å, which one defect couldn't do to a wide interface, so that barrier may depend on the cell's width.", "For C as an interstitial, at the interface: its lowest form also has Cu of the clean cell over 0.7 Å from any site, as when the guest pushes an atom aside or takes its place, or the other material flexes."]}, "run_times": ["search for forms and paths on the learned potential PET-MAD, 17 runs (108 to 155 atoms): 2 to 603 s each on 8 vCPUs (AMD EPYC, Intel Xeon).", "search for forms and paths on the learned potential PET-MAD, 2 runs (155 atoms): 982 to 3,118 s each on 16 vCPUs (AMD EPYC, Intel Xeon).", "force constants on the learned potential PET-MAD, from which DFT's optimiser starts, 12 runs (154 to 155 atoms): 45 to 292 s each on 8 vCPUs (AMD EPYC, Intel Xeon).", "r²SCAN relaxations of forms, paths and saddles in the DFT code, 16 runs (154 to 155 atoms): 15 to 178 s each on one H100.", "r²SCAN single point, with a search for lower electronic states, in the DFT code, 12 runs (108 to 155 atoms): 42 to 77 s each on one H100.", "PBEsol stresses of the perfect crystal, for its lattice, in the DFT code (1 atoms): 4 s on 16 vCPUs (AMD EPYC).", "PBEsol single point, with a search for lower electronic states, in the DFT code, 5 runs (108 to 155 atoms): 26 to 38 s each on one H100.", "RPBE stresses of the perfect crystal, for its lattice, in the DFT code (1 atoms): 5 s on 16 vCPUs (AMD EPYC).", "RPBE single point, with a search for lower electronic states, in the DFT code, 5 runs (108 to 155 atoms): 26 to 43 s each on one H100.", "r²SCAN single point, with a search for lower electronic states, in the DFT code (154 atoms): 75 s on one H200.", "PBEsol single point, with a search for lower electronic states, in the DFT code (154 atoms): 31 s on one H200.", "RPBE single point, with a search for lower electronic states, in the DFT code (154 atoms): 46 s on one H200.", "r²SCAN relaxations of forms, paths and saddles in the DFT code, 3 runs (108 to 109 atoms): 224 to 450 s each on 8 vCPUs (AMD EPYC, Intel Xeon).", "r²SCAN single point, with a search for lower electronic states, in the DFT code, 3 runs (108 to 109 atoms): 640 to 824 s each on 16 vCPUs (Intel Xeon, Intel Xeon 6975P-C).", "PBEsol single point, with a search for lower electronic states, in the DFT code, 3 runs (108 to 109 atoms): 385 to 488 s each on 16 vCPUs (Intel Xeon).", "RPBE single point, with a search for lower electronic states, in the DFT code, 3 runs (108 to 109 atoms): 516 to 832 s each on 16 vCPUs (AMD EPYC 9755, Intel Xeon)."]}